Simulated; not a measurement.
{"formula": "Ba5V3O12F", "space_group": "P6_3/m", "property": "point defect", "of": {"defect": "Pm on Ba's site", "site": ["Ba", "4f", "1/3", "2/3", 0.0006]}, "method": {"name": "HSE06 supercell at one k-point, with the atoms held where r²SCAN left them after a search in PBEsol, and corrected for its size, with the 4f electrons of Pm held in the core, as many as Pm³⁺ has", "program": "VASP 6.6.1, with our DFT code for the band gap and the permittivities, and pydefect 0.10.1 for the correction", "known_error": "This sort of defect wasn't checked systematically, but donors' levels deeper than 0.1 eV were 0.3 eV from measured ones on average, and anion vacancies' 0.5 eV; any level at which the 4f shell of Pm gains or loses an electron is missing, and so is any charge that needs one."}, "notes": ["Charges from +1 to −1 were calculated, in a supercell of 84 atoms whose images lie 10.4 Å apart. There, at one mean-value k-point, away from Γ, VASP relaxed twelve defect structures with PBEsol, and then, with r²SCAN, the best at each charge that the defect held. A relaxation stops, often at its first step in the second functional, once it is predicted to gain under 4 meV more in the first or 8 meV in the second, and that gain is counted. One that runs out of steps may have up to 50 meV left. The size correction (after Kumagai and Oba) uses a static permittivity of 10.0 to 10.6 by axis. Of two sites it is on the one that is lowest at a charge of +1, by 0.08 eV in PBEsol. Its other charges were started only there, and on another site its levels may differ.", "The remaining notes are on the crystal's structure and ground state.", "In our tests on thirteen oxides of pentavalent V, the gap in r²SCAN was from 13% narrower than the measured one to 30% wider, and more often wider."], "caution": "Some of these results are doubtful; see the notes after them.", "values": {"stable_charges": null, "transition_levels": null}, "structure": {"cell": {"a": 10.448, "c": 7.871}, "sites": [["Ba", "4f", "1/3", "2/3", 0.0006], ["Ba", "6h", 0.0151, 0.2552, 0.25], ["V", "6h", 0.4015, 0.3677, 0.25], ["O", "6h", 0.1549, 0.6739, 0.25], ["O", "6h", 0.5339, 0.1249, 0.25], ["O", "12i", 0.0918, 0.3466, 0.5765], ["F", "2a", 0, 0, 0.25]], "relaxed_in": "r²SCAN", "starting_structure": "a calculated one from the Materials Cloud three-dimensional crystals database, as copied in the data set Massive Atomic Diversity"}, "ground_state": {"method": "r²SCAN", "program": "our DFT code", "energy_above_hull_meV_per_atom": 0, "magnetic_order": "none"}, "notes_on_the_results": {"notes": ["VASP then ran HSE06 on three of the defect's structures and on the perfect cell, with the atoms held. Those are the states that were stable in r²SCAN or might become so, and the hybrid hasn't tested any other charge. The valence-band top is the perfect cell's highest level, moved by r²SCAN's step from its k-point to the true top, and the gap of 5.7 eV is HSE06's by our DFT code.", "Its levels in HSE06 aren't settled, since not every run finished soundly.", "Counting from the valence-band top, the study from r²SCAN's energies, in the same gap, has (+1/0) at 4.75 eV.", "These further numbers aren't settled. By HSE06's own states, at +1 and 0, (+1/0) lies 0.72 eV below the conduction-band bottom."]}, "run_times": {"this_property": ["Our DFT code, r²SCAN single point (42 atoms, 3×3×3 k-mesh): 34 s on 4 vCPUs (Intel Xeon).", "Our DFT code, HSE06 single point with band energies (42 atoms, 12 k-points, bands at 2 k-points): 5.6 min on 16 vCPUs (Intel Xeon).", "Our DFT code, r²SCAN single point with band energies (42 atoms, 36 k-points, bands at 4 k-points): 8 s on 16 vCPUs (AMD EPYC).", "Our DFT code, r²SCAN DFPT Γ-point phonons, permittivity and Born charges with their ground state (42 atoms, 3×3×3 k-mesh, further k-points of its own for the field's response): 3.0 min on 16 vCPUs (AMD EPYC).", "pydefect, finite-size charge corrections, 12 runs: 2 to 4 s each on 4 vCPUs, summing to 31 s.", "Its runs, timed or not, include those on the perfect crystal, and the semilocal search for the defect's structures."]}}